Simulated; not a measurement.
{"formula": "La3Zn4Sn2", "space_group": "C2/m", "property": "optical response and colour of a metal", "method": {"name": "r²SCAN", "program": "dft", "known_error": "In our tests on 21 metals, its reflectance near 633 nm missed the measured one by 4 percentage points in the median, but by 19 to 28 in copper, TiN and AuAl₂, and in an earlier test by 38 in VN."}, "notes": ["The spectrum is that of independent particles, without local fields or spin–orbit coupling. The free electrons' damping isn't calculated, but taken as 0.1 eV. The transitions between bands are smeared by 0.1 eV, and their lifetimes, which would smooth peaks and dips, are left out.", "A reflectance is a flat surface's at normal incidence, and the colour is that of its mirror reflection in daylight. They and ε are means over polarisations. The film is free-standing and has that mean ε, and the sunlight is AM1.5G. The sphere is far smaller than the wavelength, and a value for a range is a mean over photon energy.", "r²SCAN misplaces the f levels of La, so the transitions from or to them are unreliable.", "The lowest plasmon is taken as the first energy at which ε₁ rises through zero with an ε₂ under 2, or under 5 if that zero is sharp. The strongest peak of energy loss can lie far higher. Over 8 eV ε₁ often grazes zero, so the plasmon can be many eV wide, and another zero could have counted. Its energy hasn't been tested against measurement."], "values": {"unscreened_plasma_energy_of_free_electrons_eV": 2.08, "least_unscreened_plasma_energy_over_polarisations_eV": 1.53, "polarisation_of_plasmon_and_onset": "in the direction in which the crystal conducts best", "lowest_plasmon_eV": 12.5, "interband_onset_eV": null, "reflectance_percent": {"450 nm": 44, "550 nm": 51, "633 nm": 51, "650 nm": 51}, "permittivity_at_633_nm": {"ε1": 2.4, "ε2": 19}, "interband_ε2": {"0.5 eV": 36, "0.75 eV": 31, "1 eV": 27, "1.25 eV": 27, "1.5 eV": 22, "2 eV": 19, "3 eV": 12, "5 eV": 9.4}, "colour_CIELAB": {"L*": 76, "a*": 0, "b*": 6, "C*": 6}, "sunlight_absorbed_by_an_opaque_piece_percent": 49, "daylight_through_a_10_nm_film_percent": 28, "width_of_hyperbolic_range_eV": 0.0, "absorption_of_a_small_sphere_in_water_um2_per_um3": {"400 to 700 nm": 17, "700 to 1350 nm": 5.2}, "mean_interband_ε2_from_800_to_2500_nm": 28}, "structure": {"cell": {"a": 11.693, "b": 4.558, "c": 8.917, "beta": 105.76}, "sites": [["La", "2a", 0, 0, 0], ["La", "4i", 0.3312, 0, 0.334], ["Zn", "4i", 0.0247, 0, 0.3701], ["Zn", "4i", 0.2534, 0, 0.935], ["Sn", "4i", 0.3867, 0, 0.7233]], "relaxed_in": "r²SCAN", "starting_structure": "a calculated one from the Alexandria database"}, "ground_state": {"method": "r²SCAN", "program": "dft", "energy_above_hull_meV_per_atom": 24, "magnetic_order": "none"}, "notes_on_the_results": {"notes": ["The free electrons' plasma energy is 2.08 eV (2.5 at 4° from a, 2.1 along b and 1.5 nearly perpendicular to the ab plane). The plasmon is given for light polarised in the direction in which the crystal conducts best. That polarisation's ε₁ first rises through zero at 0.43 eV, but with an ε₂ of 37 that is too damped to count as a plasmon. The lowest zero that is sharp, or has little loss, is the plasmon at 12.50 eV.", "For light polarised in the direction in which the crystal conducts best, the ε₂ of the transitions between bands is already over 1 at 0.3 eV, the lowest energy that is looked at, so no onset is given. A clear window, in which it stays under 1 just above the plasmon, is looked for only where the plasmon lies under 5 eV.", "At 633 nm, depending on the polarisation, the reflectance runs from 48 to 53%, a contrast of 5 points.", "The absorption of a small sphere of it in water has no strong, clear peak between 0.5 and 5 eV, but rises to 56 μm² per μm³ by 5 eV. The sphere's plasmon needs ε₁ near −3.5 and a small ε₂.", "From 3.04 eV to 3.69 eV, ε₁ is negative for one polarisation and positive for another, and that is the widest of several such stretches. But to count as hyperbolic it has to be larger in size than ε₂ in both, and no such range is 0.05 eV wide. Within that stretch it comes nearest at 3.16 eV, where ε is −0.57 + 12i along b and 1.1 + 9.3i at 32° from a."]}, "run_times": {"this_property": ["r²SCAN single point with independent-particle optics (9 atoms, 288 k-points, 144-point k-mesh for the optics, 156 bands, k·p interpolation between the k-points): 2.0 min on 4 vCPUs (AMD EPYC)."]}}